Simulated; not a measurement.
{"formula": "Li2Se2O7", "space_group": "Pnma", "property": "orbital make-up of the electronic states", "method": {"name": "r²SCAN, with Löwdin's projections of the states", "program": "our DFT code", "known_error": "In our tests on 61 crystals, our DFT code and VASP agreed within 0.05 eV on a centre and 1 point on a share nine times in ten, but another choice of orbitals often changes a share by 10 to 60% of itself, and typically moves a centre by 0.1 eV, or by 0.3 for an early metal's d and 0.7 for a metal's p."}, "notes": ["Our DFT code projects the states on free atoms' orbitals, made orthogonal by Löwdin's method, and our own script averages over energy, so counts and shares are approximate.", "A shell's centre is the mean energy of the middle 80% of its filled states, over all its element's atoms, and its marks are the means around their 10% and 90% points. Its count includes its share of the bonds, so a formally empty shell has one too.", "What a shell has below the lowest energy that is counted, as in the 2s bands of N, O and F, is left out, so its count can be short.", "Energies are from the valence-band top, and states are counted down to −12 eV. A shell may have gaps between its marks, so its centre is a mean and needn't be a level. Weight in a distant band can pull a mark far out, and the centre too.", "The shares of the highest filled and the lowest empty state are means over any states that are degenerate with them. Those within 0.3 eV can differ, since a flatter band nearby can outweigh that state.", "These states are calculated without spin–orbit coupling, which would split Se 4p.", "The remaining notes are on the crystal's structure and ground state.", "The gap in r²SCAN is typically 20 to 30% too narrow, by our tests."], "caution": "Some of these results are doubtful; see the notes after them.", "structure": {"cell": {"a": 13.834, "b": 8.413, "c": 5.071}, "sites": [["Li", "8d", 0.1006, 0.0679, 0.0893], ["Se", "4c", 0.2801, 0.25, 0.7596], ["Se", "4c", 0.4965, 0.25, 0.8934], ["O", "4c", 0.0605, 0.25, 0.3393], ["O", "4c", 0.1852, 0.25, 0.9462], ["O", "4c", 0.3761, 0.25, 0.0108], ["O", "8d", 0.0076, 0.0882, 0.7788], ["O", "8d", 0.2054, 0.588, 0.0955]], "relaxed_in": "r²SCAN", "starting_structure": "a calculated one from the Materials Project"}, "values": {"filled_shells": {"Se 4p": {"electrons_per_atom": 1.5, "centre_eV": -5.26, "lower_mark_eV": -7.5, "upper_mark_eV": -3.1}, "O 2p": {"electrons_per_atom": 4.9, "centre_eV": -2.16, "lower_mark_eV": -6.0, "upper_mark_eV": -0.5}}, "shares_within_0.3_eV_of_the_valence_band_top_percent": {"O 2p": 99, "the rest": 1}, "shares_within_0.3_eV_of_the_conduction_band_bottom_percent": {"O 2p": 41, "Se 4p": 4, "the rest": 56}, "shares_of_the_highest_filled_state_percent": {"O 2p": 99, "the rest": 1}, "shares_of_the_lowest_empty_state_percent": {"O 2p": 38, "Se 4p": 3, "the rest": 60}}, "ground_state": {"method": "r²SCAN", "program": "our DFT code", "energy_above_hull_meV_per_atom": 17, "magnetic_order": "none"}, "notes_on_the_results": {"notes": ["The rest of the states lies in shells that aren't named, such as most elements' outer s, or in no orbital, as between the atoms. At the conduction-band bottom it is so large that the named shells are a poor description. Most metals' empty p shells aren't projected on, so their neighbours' counts and shares take in part of that weight.", "The remaining notes are on the crystal's structure and ground state.", "Learned potentials relaxed some other structures of this formula and put them higher, and DFT didn't calculate them, so one may still be lower."]}, "run_times": {"this_property": ["Our DFT code, r²SCAN single point with density of states (44 atoms, 45 k-points, 308-point k-mesh for the density of states): 45 s on 16 vCPUs (AMD EPYC)."]}}